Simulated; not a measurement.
{"formula": "Cs2Cu2NpSe4", "space_group": "C2/m", "property": "magnetic ground state among collinear orders", "method": {"name": "r²SCAN+rVV10", "program": "dft", "known_error": "On compounds of Ce, Yb and the actinides in our tests, it told rightly whether a magnet has a net moment or is an antiferromagnet in 29 of 41, and gave moments to 30 of 43 that have no magnetic order."}, "notes": ["The moments are spins alone, and a site's is that within a sphere whose radius is about 0.4 of its atom's shortest bond.", "A label such as Se1 counts that element's sites, in the structure's order.", "A partly filled 5f shell has several states in r²SCAN, and a calculation can end in one that is up to 0.1 eV per atom above the lowest, with another gap and another ranking of the magnetic orders.", "The moments on neptunium are the spins alone, without the orbital moment, which opposes the spin and is usually as large or larger. The real moments on neptunium, and their order, may be quite different, or they may vanish.", "r²SCAN puts the filled 5f levels of neptunium too high and the empty ones too low, so the real gap may be much wider than r²SCAN's."], "caution": "Some of these results are doubtful; see the notes after them.", "structure": {"cell": {"a": 14.986, "b": 4.138, "c": 8.353, "beta": 108.1}, "sites": [["Cs", "4i", 0.1394, 0, 0.5603], ["Cu", "4i", 0.321, 0, 0.0159], ["Np", "2a", 0, 0, 0], ["Se", "4i", 0.1957, 0, 0.1555], ["Se", "4i", 0.4777, 0, 0.2218]], "relaxed_in": "r²SCAN+rVV10", "starting_structure": "a calculated one from the Alexandria database"}, "values": {"magnetic_order": "antiferromagnetic", "kind_of_order_is_decided_in_this_method": false, "net_moment_μB_per_formula_unit": 0.0, "site_moments_μB": {"Cu": [0.03, -0.03], "Np": [3.14, -3.14], "Se1": [0.04, -0.04], "Se2": [0.04, -0.04]}, "list_of_orders": [{"order": "the ground state's order (spins opposed in none of the Np–Np pairs at 4.14 Å, all at 7.77 Å and none at 8.35 Å)", "energy_meV_per_magnetic_atom": -1.1}, {"order": "spins opposed in none of the Np–Np pairs at 4.14 Å, all at 7.77 Å and all at 8.35 Å", "energy_meV_per_magnetic_atom": -0.9}, {"order": "spins opposed in all of the Np–Np pairs at 4.14 Å, half at 7.77 Å and none at 8.35 Å", "energy_meV_per_magnetic_atom": -0.4}, {"order": "spins opposed in all of the Np–Np pairs at 4.14 Å, half at 7.77 Å and all at 8.35 Å", "energy_meV_per_magnetic_atom": -0.2}, {"order": "parallel spins", "energy_meV_per_magnetic_atom": 0}]}, "ground_state": {"method": "r²SCAN+rVV10", "program": "dft", "energy_above_hull_meV_per_atom": 0}, "notes_on_the_results": {"notes": ["By their coarse meshes of k-points, the list's energies can be several meV off.", "The magnetic order is undecided, since the lowest states are too close to rank with confidence. One of them has a net moment of 3.0 μB per formula unit, and the values are for another. Spins are parallel out to 4.14 Å, and opposed in all of the Np–Np pairs at 7.77 Å and in none at 8.28 Å. The spins form alternating (100) layers, 7.1 Å apart.", "This is the lowest state found from six collinear starts. The list's distances and energies, per Np, are from rougher runs with fewer k-points, on the structure relaxed from parallel spins. With the full k-points, and relaxed only where that promised a gain, this state lies 0.7 meV per Np below parallel spins. Relaxing this order promised next to no gain, so its structure is the one to which the parallel start relaxed. The gap depends on the order: in r²SCAN+rVV10 and on the same k-points, another state, with a net moment of 3.0 μB per formula unit, has a gap that is 0.08 eV narrower. In the rougher runs, an opposed order at −0.4 meV per Np has a gap in r²SCAN+rVV10 that is 0.15 eV wider than parallel spins'. The list leaves out further states, from −0.2 up.", "Its bands and formation energy have no values with spin–orbit coupling, since the further runs for that didn't find the crystal's gap again, even without the coupling.", "The sizes of their spin moments in μB with the coupling, and in brackets without it, are: Np 2.95 (3.13)."]}}